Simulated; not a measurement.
{"formula": "C21H28Cl6O3", "space_group": "P1", "property": "refractive index and optical absorption", "method": {"name": "r²SCAN+rVV10 by independent particles, moved to HSE06's gap, without excitons, local fields, phonons or spin–orbit coupling", "program": "dft", "known_error": "In our tests on three crystals of molecules or rare-gas atoms the refractive index was 6 to 9% too high, partly because their relaxed cells are denser than the measured ones."}, "notes": ["Local fields, which are strong in a molecule or a molecular ion, would lower the index most along its bonds, and can halve the birefringence, though they hardly changed a carbonate's.", "The onsets rest on HSE06's gap, which is too narrow in such crystals, and leave out excitons, which lower a real edge and so take back much of that error, or reverse it. In our two tests, that gap lay 0.3 and 0.4 eV above the measured edge of absorption.", "Coordinates of k are in the reciprocal axes of the conventional cell.", "The remaining notes are on the crystal's structure and ground state.", "In a crystal of molecules, the gap in r²SCAN+rVV10 was typically 35 to 45% narrower than by G₀W₀ in our tests."], "caution": "Some of these results are doubtful; see the notes after them.", "values": {"refractive_index_at_long_wavelengths": 1.69, "electronic_permittivity": 2.87, "refractive_index_at_589_nm": 1.72, "refractive_index_at_589_nm_by_polarisation": {"at 36° from b": 1.64, "at 24° from c": 1.75, "at 34° from a": 1.76}, "birefringence_at_long_wavelengths": 0.108, "birefringence_at_589_nm": 0.119, "abbe_number": 39, "onset_of_direct_absorption_at_1_per_μm_eV": 4.33, "onset_above_band_gap_eV": 0.38, "onset_of_direct_absorption_at_10_per_μm_eV": 4.97, "direct_absorption_at_589_nm_per_μm": 0, "efficiency_of_an_ideal_solar_cell_0.5_μm_thick_by_direct_absorption_percent": 0.0}, "structure": {"cell": {"a": 6.197, "b": 9.194, "c": 11, "alpha": 104.93, "beta": 94.43, "gamma": 107.86}, "sites": [["C", "1a", 0, 0, 0], ["C", "1a", 0.0016, 0.9628, 0.2088], ["C", "1a", 0.0363, 0.1347, 0.6973], ["C", "1a", 0.0351, 0.5388, 0.8381], ["C", "1a", 0.0608, 0.6385, 0.3743], ["C", "1a", 0.1145, 0.0865, 0.8103], ["C", "1a", 0.1242, 0.2873, 0.5456], ["C", "1a", 0.171, 0.2873, 0.1477], ["C", "1a", 0.1942, 0.2416, 0.6482], ["C", "1a", 0.2145, 0.1313, 0.0875], ["C", "1a", 0.2477, 0.0526, 0.1919], ["C", "1a", 0.3383, 0.2079, 0.8943], ["C", "1a", 0.4081, 0.1593, 0.01], ["C", "1a", 0.4976, 0.4731, 0.558], ["C", "1a", 0.6232, 0.9568, 0.6846], ["C", "1a", 0.7151, 0.9078, 0.7948], ["C", "1a", 0.7352, 0.1222, 0.5371], ["C", "1a", 0.8046, 0.0738, 0.6398], ["C", "1a", 0.8379, 0.956, 0.0929], ["C", "1a", 0.8911, 0.2277, 0.4889], ["C", "1a", 0.916, 0.0441, 0.8856], ["H", "1a", 0.0237, 0.4151, 0.797], ["H", "1a", 0.0454, 0.2731, 0.2119], ["H", "1a", 0.0622, 0.5471, 0.4201], ["H", "1a", 0.0543, 0.896, 0.9615], ["H", "1a", 0.1086, 0.335, 0.0766], ["H", "1a", 0.1497, 0.9742, 0.773], ["H", "1a", 0.3311, 0.3788, 0.2031], ["H", "1a", 0.321, 0.3264, 0.9253], ["H", "1a", 0.3141, 0.2355, 0.3481], ["H", "1a", 0.3379, 0.9683, 0.1592], ["H", "1a", 0.3739, 0.2898, 0.6914], ["H", "1a", 0.4455, 0.0478, 0.9767], ["H", "1a", 0.4775, 0.2205, 0.8385], ["H", "1a", 0.4977, 0.5449, 0.6541], ["H", "1a", 0.4915, 0.0097, 0.7118], ["H", "1a", 0.5668, 0.2501, 0.0686], ["H", "1a", 0.5338, 0.8508, 0.6032], ["H", "1a", 0.5802, 0.5505, 0.5027], ["H", "1a", 0.5898, 0.3904, 0.5639], ["H", "1a", 0.5552, 0.0755, 0.4927], ["H", "1a", 0.5758, 0.8643, 0.8456], ["H", "1a", 0.6671, 0.2291, 0.3562], ["H", "1a", 0.7058, 0.8385, 0.0524], ["H", "1a", 0.7503, 0.0434, 0.1194], ["H", "1a", 0.7762, 0.8078, 0.7577], ["H", "1a", 0.8618, 0.149, 0.9188], ["H", "1a", 0.9642, 0.0245, 0.2992], ["H", "1a", 0.9878, 0.8432, 0.2127], ["O", "1a", 0.2672, 0.3895, 0.4913], ["O", "1a", 0.3886, 0.1605, 0.3094], ["O", "1a", 0.8345, 0.279, 0.3905], ["Cl", "1a", 0.0104, 0.7996, 0.4835], ["Cl", "1a", 0.0838, 0.6352, 0.7174], ["Cl", "1a", 0.2669, 0.6302, 0.9681], ["Cl", "1a", 0.3327, 0.7069, 0.3276], ["Cl", "1a", 0.774, 0.5416, 0.8913], ["Cl", "1a", 0.836, 0.5478, 0.2406]], "relaxed_in": "r²SCAN+rVV10", "starting_structure": "a measured one from the Crystallography Open Database"}, "ground_state": {"method": "r²SCAN+rVV10", "program": "dft", "energy_above_hull_meV_per_atom": 166, "magnetic_order": "none"}, "notes_on_the_results": {"notes": ["Every transition is moved up by 1.04 eV, which makes the least direct gap 3.95 eV, as in HSE06. That is also its band gap, to within 0.02 eV.", "The transition across r²SCAN+rVV10's least direct gap, at the zone-boundary point k = (0, 0, 0.5), is forbidden or nearly so: its Kane energy 2|p|²/m is under 0.01 eV. The first transition at that point whose mean Kane energy is 1 eV or more lies 1.68 eV higher.", "Direct absorption that is under 1 per μm, but can still matter in a thick piece, begins at the least direct gap of 3.95 eV.", "Some polarisation reaches 1 per μm at 3.96 eV, but from 4.49 to 4.85 eV none does, and only at 4.92 eV do they all. The first polarisation lies at 19° from b and the last at 22° from a, 73° apart. In between, the strongest absorption falls back to 0.00 per μm, at 4.64 eV.", "Up to 11 eV, the mean ε₂, smoothed by 0.1 eV, has 6 peaks, of which the lowest in energy and the most prominent are 0.19 at 4.4 eV, 1.3 at 5.1 eV, 1.7 at 5.7 eV and 1.7 at 6.5 eV.", "A weaker band lies below the main absorption, and the onset at 1 per μm may be either's."]}, "run_times": {"this_property": ["HSE06 single point with band energies (58 atoms, 24 k-points, bands at 4 k-points): 72 s on 32 vCPUs (Intel Xeon).", "r²SCAN+rVV10 single point with independent-particle optics (58 atoms, 36 k-points, 18-point k-mesh for the optics, 225 bands, k·p interpolation between the k-points): 36 s on 16 vCPUs (AMD EPYC).", "r²SCAN+rVV10 single point with independent-particle optics (58 atoms, 36 k-points, 1 k-point for the optics, 81 empty bands): 33 s on 16 vCPUs (AMD EPYC).", "Together these used 57 vCPU-minutes."]}}